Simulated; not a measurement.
{"formula": "MgZrRh", "space_group": "Pnma", "property": "optical response and colour of a metal", "method": {"name": "r²SCAN", "program": "dft", "known_error": "In our tests on 21 metals, its reflectance near 633 nm missed the measured one by 4 percentage points in the median, but by 19 to 28 in copper, TiN and AuAl₂, and in an earlier test by 38 in VN."}, "notes": ["The spectrum is that of independent particles, without local fields or spin–orbit coupling. The free electrons' damping isn't calculated, but taken as 0.1 eV. The transitions between bands are smeared by 0.1 eV, and their lifetimes, which would smooth peaks and dips, are left out.", "A reflectance is a flat surface's at normal incidence, and the colour is that of its mirror reflection in daylight. They and ε are means over polarisations. The film is free-standing and has that mean ε, and the sunlight is AM1.5G. The sphere is far smaller than the wavelength, and a value for a range is a mean over photon energy.", "The lowest plasmon is taken as the first energy at which ε₁ rises through zero with an ε₂ under 2, or under 5 if that zero is sharp. The strongest peak of energy loss can lie far higher. Over 8 eV ε₁ often grazes zero, so the plasmon can be many eV wide, and another zero could have counted. Its energy hasn't been tested against measurement."], "caution": "The crystal's structure or ground state is in some doubt; see the notes after the results.", "values": {"unscreened_plasma_energy_of_free_electrons_eV": 3.75, "least_unscreened_plasma_energy_over_polarisations_eV": 3.3, "polarisation_of_plasmon_and_onset": "along c", "lowest_plasmon_eV": 14.59, "interband_onset_eV": null, "reflectance_percent": {"450 nm": 47, "550 nm": 50, "633 nm": 48, "650 nm": 49}, "permittivity_at_633_nm": {"ε1": 1.4, "ε2": 16}, "interband_ε2": {"0.5 eV": 61, "0.75 eV": 36, "1 eV": 28, "1.25 eV": 25, "1.5 eV": 25, "2 eV": 17, "3 eV": 14, "5 eV": 10}, "colour_CIELAB": {"L*": 76, "a*": -1, "b*": 2, "C*": 3}, "sunlight_absorbed_by_an_opaque_piece_percent": 44, "daylight_through_a_10_nm_film_percent": 26, "width_of_hyperbolic_range_eV": 0.0, "absorption_of_a_small_sphere_in_water_um2_per_um3": {"400 to 700 nm": 16, "700 to 1350 nm": 5.8}, "mean_interband_ε2_from_800_to_2500_nm": 32}, "structure": {"cell": {"a": 5.609, "b": 4.735, "c": 8.202}, "sites": [["Mg", "4c", 0.013, 0.25, 0.2248], ["Zr", "4c", 0.1817, 0.25, 0.5887], ["Rh", "4c", 0.2074, 0.25, 0.9287]], "relaxed_in": "r²SCAN", "starting_structure": "a guess, made by putting other elements into another crystal's structure, and relaxing or resizing it with learned potentials"}, "ground_state": {"method": "r²SCAN", "program": "dft", "energy_above_hull_meV_per_atom": 0, "magnetic_order": "none"}, "notes_on_the_results": {"notes": ["The free electrons' plasma energy is 3.75 eV (3.9 along a, 3.3 along b and 4.0 along c). The plasmon is given for light polarised along c, where the crystal conducts best. That polarisation's ε₁ first rises through zero at 1.89 eV, but with an ε₂ of 11 that is too damped to count as a plasmon. The lowest zero that is sharp, or has little loss, is the plasmon at 14.59 eV.", "For light polarised along c, the ε₂ of the transitions between bands is already over 1 at 0.3 eV, the lowest energy that is looked at, so no onset is given. A clear window, in which it stays under 1 just above the plasmon, is looked for only where the plasmon lies under 5 eV.", "At 633 nm, by axis, ε is −0.29 + 22i along a, 2.3 + 15i along b and 2.2 + 12i along c. Depending on the polarisation, it reflects 55% along a, 47% along b and 42% along c, a contrast of 14 points by the unrounded values.", "The absorption of a small sphere of it in water has no strong, clear peak between 0.5 and 5 eV, but rises to 53 μm² per μm³ by 5 eV. The sphere's plasmon needs ε₁ near −3.5 and a small ε₂.", "From 3.41 eV to 4.71 eV, ε₁ is negative for one polarisation and positive for another, and that is the widest of several such stretches. But to count as hyperbolic it has to be larger in size than ε₂ in both, and no such range is 0.05 eV wide. Within that stretch it comes nearest at 4.16 eV, where ε is −2.0 + 11i along a, 1.8 + 11i along b and −1.2 + 11i along c.", "The remaining notes are on the crystal's structure and ground state.", "Learned potentials relaxed some other structures of this formula and put them higher, and DFT didn't calculate them, so one may still be lower."]}, "run_times": {"this_property": ["r²SCAN single point with independent-particle optics (12 atoms, 280 k-points, 140-point k-mesh for the optics, 184 bands, k·p interpolation between the k-points): 1.9 min on 4 vCPUs (Intel Xeon)."]}}